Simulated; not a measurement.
{"formula": "K3Nd(PO4)2", "space_group": "P2_1/m", "property": "effective masses", "method": {"name": "r²SCAN without spin–orbit coupling or phonons, as the bare bands' conductivity masses, averaged over each edge's carriers at 300 K", "program": "Our DFT code and BoltzTraP2 26.3.1"}, "notes": ["A carrier's mass is the harmonic mean over directions.", "The distance to the next band is the least at one k-point, among the states within 0.1 eV of the edge.", "Real 4f levels, which are left out, can lie within the gap, and then take the place of a band edge.", "Coordinates of k are in the reciprocal axes of the conventional cell.", "The remaining notes are on the crystal's structure and ground state.", "Nd is calculated as trivalent, with its 4f electrons held in the core, so their moment and levels are left out. Its PAW file is pslibrary's, regenerated with an added f projector that was set by agreement with VASP.", "The gap in r²SCAN is usually too narrow, but the 4f levels that are left out, above all Pr's and Tb's, can really lie inside a wide gap, and make the real one narrower still."], "caution": "Some of these results are doubtful; see the notes after them.", "values": {"electron_mass_mₑ": 1.0, "electron_masses_by_direction_mₑ": {"along b": 0.63, "at 18° from the normal to the ab plane": 1.2, "at 18° from a": 1.8}, "electron_density_of_states_mass_mₑ": 1.0, "effective_density_of_conduction_states_at_300_K_per_cm3": 2.5e+19, "conduction_bottom_at": "Γ", "distance_to_the_next_conduction_band_eV": 0.28, "hole_mass_mₑ": 11, "hole_masses_by_direction_mₑ": {"at 2° from a": 7.6, "along b": 10, "at 2° from the normal to the ab plane": 27}, "hole_density_of_states_mass_mₑ": 17, "effective_density_of_valence_states_at_300_K_per_cm3": 1.7e+21, "valence_top_at": "near k = (0, 0.43, 0.5)", "distance_to_the_next_valence_band_eV": 0.0}, "structure": {"cell": {"a": 7.439, "b": 5.649, "c": 9.551, "beta": 90.77}, "sites": [["K", "2e", 0.008, 0.25, 0.1898], ["K", "2e", 0.3001, 0.25, 0.9173], ["K", "2e", 0.863, 0.25, 0.5942], ["Nd", "2e", 0.5069, 0.25, 0.2926], ["P", "2e", 0.3033, 0.25, 0.5745], ["P", "2e", 0.7359, 0.25, 0.9141], ["O", "2e", 0.2166, 0.25, 0.4261], ["O", "2e", 0.509, 0.25, 0.5547], ["O", "2e", 0.6789, 0.25, 0.0693], ["O", "2e", 0.9398, 0.25, 0.9002], ["O", "4f", 0.2459, 0.0266, 0.6555], ["O", "4f", 0.3434, 0.5274, 0.159]], "relaxed_in": "r²SCAN", "starting_structure": "a calculated one from the Materials Project"}, "ground_state": {"method": "r²SCAN", "program": "our DFT code", "energy_above_hull_meV_per_atom": 0, "magnetic_order_without_4f_moments": "none"}, "notes_on_the_results": {"on_the_method": {"known_error": "We have no test on bands as narrow as its holes', whose masses depend strongly on the functional, and whose real carriers often hop as small polarons."}}, "run_times": {"this_property": ["Our DFT code, r²SCAN single point with band energies, 5 runs (28 atoms, 24 k-points): from 12 s (bands at 39 k-points) to 35 s (bands at 320 k-points) on 16 vCPUs (AMD EPYC), summing to 2.2 min.", "BoltzTraP2, band interpolation and Boltzmann transport (28 atoms, 8 bands, 530 irreducible k-points): 5 s on 4 vCPUs (AMD EPYC).", "Together these used 35 vCPU-minutes."]}}